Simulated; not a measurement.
{"material": "amorphous As₂₉Si₂₂Ge₁₉Se₃₀", "nominal_atomic_percent": {"As": 29.0, "Ge": 19.0, "Se": 30.0, "Si": 22.0}, "how_its_cells_were_made": "A learned potential (a NEP) cooled 6 melts of about 99 atoms (starting temperature 1200 K) at 0.7 K/ps, under 0.3 GPa, and another, PET-MAD, annealed them. VASP, in r²SCAN+rVV10 without spin, then relaxed each glass's atoms and volume at 0 K. The melts were cooled under a load, which was chosen to bring six trial glasses near their measured densities. So fast a quench leaves more disorder than a real glass has, and the composition may really crystallise or unmix.", "cell": "Number 5 of 6. One cell's values scatter about the glass's.", "atoms_in_the_cell": {"As": 30, "Ge": 19, "Se": 31, "Si": 22}, "structure": {"method": "A learned potential's quench, last relaxed in r²SCAN+rVV10 by our DFT code.", "cubic_cell_side_angstrom": 13.79, "positions_angstrom": {"As": [[2.29, 7.52, 4.64], [3.26, 5.26, 0.56], [8.95, 5.98, 10.31], [5.13, 1.03, 10.71], [11.19, 4.33, 8.58], [0.82, 11.03, 11.16], [0.92, 13.71, 8.16], [12.05, 3.99, 2.58], [5.13, 10.57, 10.63], [5.73, 2.92, 12.25], [12.12, 2.96, 10.38], [5.34, 9.24, 5.85], [13.0, 10.89, 7.06], [9.56, 12.34, 9.32], [1.19, 2.31, 8.78], [4.72, 4.61, 10.74], [9.45, 4.94, 12.54], [5.11, 8.16, 10.14], [10.56, 11.34, 6.79], [7.11, 2.41, 4.81], [0.06, 12.22, 13.22], [13.04, 4.15, 0.31], [10.97, 7.41, 7.84], [4.59, 12.97, 7.18], [1.67, 1.08, 4.76], [0.56, 10.84, 3.08], [2.8, 5.69, 11.97], [9.82, 3.66, 1.6], [10.58, 11.58, 4.18], [11.3, 11.3, 10.64]], "Ge": [[11.78, 8.28, 0.35], [7.85, 10.83, 10.02], [1.05, 6.6, 6.55], [3.68, 11.45, 8.85], [3.15, 10.7, 12.21], [10.67, 9.22, 11.84], [1.08, 5.02, 1.87], [4.55, 4.88, 6.68], [12.93, 8.38, 6.8], [3.72, 2.69, 9.5], [2.06, 2.92, 6.36], [3.93, 3.01, 0.14], [13.53, 1.01, 13.1], [12.95, 3.22, 7.32], [10.33, 0.87, 12.91], [7.4, 10.4, 3.17], [7.26, 7.52, 11.27], [13.05, 0.32, 4.92], [2.23, 11.34, 4.79]], "Se": [[12.72, 6.37, 11.06], [8.81, 8.21, 5.2], [8.41, 0.35, 2.42], [6.6, 11.26, 1.09], [6.65, 5.94, 6.95], [0.49, 7.44, 1.47], [8.27, 9.59, 12.13], [3.61, 12.69, 13.47], [12.28, 7.8, 4.56], [9.78, 7.89, 1.8], [2.02, 2.08, 12.5], [3.58, 9.01, 0.01], [7.43, 12.08, 4.94], [4.58, 1.85, 2.14], [8.34, 2.3, 9.96], [5.63, 8.8, 3.5], [3.66, 4.56, 4.46], [6.28, 6.54, 13.22], [10.44, 11.54, 0.72], [11.86, 0.73, 9.34], [7.66, 9.18, 8.31], [2.35, 9.57, 8.09], [9.68, 1.19, 6.48], [9.71, 4.9, 5.1], [4.09, 12.18, 3.56], [4.81, 2.61, 7.34], [2.85, 5.88, 8.04], [8.1, 13.66, 12.54], [0.1, 4.48, 5.53], [6.73, 5.18, 2.57], [0.31, 0.71, 1.69]], "Si": [[0.42, 8.46, 3.52], [12.29, 1.52, 2.79], [5.48, 3.52, 3.48], [9.61, 9.47, 3.46], [5.3, 11.58, 5.4], [10.25, 1.35, 1.55], [11.66, 5.93, 13.13], [8.37, 12.61, 0.73], [11.91, 1.11, 6.96], [8.44, 3.91, 3.48], [2.01, 12.74, 10.03], [9.6, 9.18, 7.1], [11.52, 12.51, 12.67], [4.35, 7.44, 12.31], [7.94, 4.11, 6.37], [12.86, 11.62, 4.73], [10.03, 2.84, 11.47], [9.29, 2.96, 7.96], [3.15, 0.24, 11.69], [10.84, 7.45, 10.21], [2.36, 13.23, 6.32], [3.0, 9.38, 5.88]]}}, "density": {"method": "The volume that VASP's r²SCAN+rVV10 gave after the learned potential's quench.", "known_error": "It was about 4% under the measured density in 32 chalcogenide glasses and films.", "g_per_cm3": 4.24}, "thermal_conductivity": {"method": "Calculated by the harmonic theory of Allen and Feldman, in r²SCAN+rVV10 without spin, by our plane-wave PAW DFT code. That relaxed the cell's atoms again at its volume, to 0.003 eV/Å, and found its force constants by perturbation theory, at 300 eV and Γ. They were interpolated to 4×4×4 wavevectors. The long-ranged forces of the Born charges are left out in this cell, where the filled and empty levels at that k-point, which may be a defect's, lie within 0.5 eV, and the levels there are smeared by 0.05 eV. A mode's diffusivity sums its couplings to the others by the heat flux, and we gave that sum's delta function a Gaussian's standard deviation of 0.51 meV, which is four spacings of the lower half of the modes. The modes have Bose–Einstein statistics, and the structure is frozen at every temperature. Anharmonicity, the long free paths of sound waves, any electrons' heat and a film's interfaces are left out.", "known_error": "It usually reads low, and it failed its check on changes. For about 35 chalcogenide glasses and films at room temperature, it gave a median of about 0.75 of the measured value, and 0.6 to 1.15 for eight in ten. Most bulk selenides read about 0.7, as did Ge₂Sb₂Te₅, the best-measured film, while one laboratory's films and two Te-rich glasses mostly read high. It followed the changes among bulk Ge–Ga–Se glasses, but among like tellurides it did worse than assuming none. Other temperatures are unchecked, and many such glasses soften or crystallise below 600 K.", "at_300_k_w_per_m_k": 0.197, "along_x_y_and_z_at_300_k_w_per_m_k": [0.201, 0.198, 0.192], "by_temperature_w_per_m_k": {"100 K": 0.173, "150 K": 0.186, "200 K": 0.192, "250 K": 0.195, "300 K": 0.197, "400 K": 0.199, "500 K": 0.2, "600 K": 0.2}}, "run_times": ["r²SCAN+rVV10 relaxation, perturbation theory and Allen–Feldman sums in our DFT code (102 atoms): 1,014 s on 16 vCPUs (Intel Xeon)."]}